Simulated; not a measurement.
{"formula": "K2TeO3", "space_group": "P-3", "property": "orbital make-up of the electronic states", "method": {"name": "r²SCAN, with Löwdin's projections of the states", "program": "our DFT code", "known_error": "In our tests on 61 crystals, our DFT code and VASP agreed within 0.05 eV on a centre and 1 point on a share nine times in ten, but another choice of orbitals often changes a share by 10 to 60% of itself, and typically moves a centre by 0.1 eV, or by 0.3 for an early metal's d and 0.7 for a metal's p."}, "notes": ["Our DFT code projects the states on free atoms' orbitals, made orthogonal by Löwdin's method, and our own script averages over energy, so counts and shares are approximate.", "A shell's centre is the mean energy of the middle 80% of its filled states, over all its element's atoms, and its marks are the means around their 10% and 90% points. Its count includes its share of the bonds, so a formally empty shell has one too.", "What a shell has below the lowest energy that is counted, as in the 2s bands of N, O and F, is left out, so its count can be short.", "Energies are from the valence-band top, and states are counted down to −12 eV, or −17 for K 3p and Te 5s. A shell may have gaps between its marks, so its centre is a mean and needn't be a level. Weight in a distant band can pull a mark far out, and the centre too.", "The shares of the highest filled and the lowest empty state are means over any states that are degenerate with them. Those within 0.3 eV can differ, since a flatter band nearby can outweigh that state.", "The rest of the states lies in shells that aren't named, such as most elements' outer s, or in no orbital, as between the atoms. Most metals' empty p shells aren't projected on, so their neighbours' counts and shares take in part of that weight.", "These states are calculated without spin–orbit coupling, which would split Te 5p.", "The remaining notes are on the crystal's structure and ground state.", "The gap in r²SCAN is typically 20 to 30% too narrow, by our tests."], "structure": {"cell": {"a": 6.293, "c": 7.045}, "sites": [["K", "1a", 0, 0, 0], ["K", "1b", 0, 0, 0.5], ["K", "2d", "1/3", "2/3", 0.1211], ["Te", "2d", "1/3", "2/3", 0.6419], ["O", "6g", 0.1058, 0.3792, 0.7635]], "relaxed_in": "r²SCAN", "starting_structure": "a measured one from the Crystallography Open Database"}, "values": {"filled_shells": {"K 3p": {"electrons_per_atom": 6.0, "centre_eV": -11.76, "lower_mark_eV": -11.9, "upper_mark_eV": -11.4}, "Te 5s": {"electrons_per_atom": 1.2, "centre_eV": -7.94, "lower_mark_eV": -8.7, "upper_mark_eV": -1.1}, "Te 5p": {"electrons_per_atom": 2.1, "centre_eV": -3.57, "lower_mark_eV": -4.7, "upper_mark_eV": -1.5}, "O 2p": {"electrons_per_atom": 5.1, "centre_eV": -1.66, "lower_mark_eV": -4.2, "upper_mark_eV": -0.4}}, "shares_within_0.3_eV_of_the_valence_band_top_percent": {"O 2p": 77, "Te 5p": 9, "Te 5s": 8, "the rest": 7}, "shares_within_0.3_eV_of_the_conduction_band_bottom_percent": {"Te 5p": 45, "O 2p": 28, "the rest": 28}, "shares_of_the_highest_filled_state_percent": {"O 2p": 81, "Te 5s": 7, "Te 5p": 6, "the rest": 6}, "shares_of_the_lowest_empty_state_percent": {"Te 5p": 41, "O 2p": 26, "the rest": 33}}, "ground_state": {"method": "r²SCAN", "program": "our DFT code", "energy_above_hull_meV_per_atom": 0, "magnetic_order": "none"}, "notes_on_the_results": {"notes": ["The highest energy at which K 3p holds most of the states is −11.26 eV, and the next band begins 2.45 eV above that."]}, "run_times": {"this_property": ["Our DFT code, r²SCAN single point with density of states (12 atoms, 100 k-points, 800-point k-mesh for the density of states): 16 s on 16 vCPUs (AMD EPYC)."]}}